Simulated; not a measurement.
{"formula": "Sc8As3PSe4", "space_group": "R-3m", "property": "plasma frequency and Fermi velocity", "method": {"name": "r²SCAN", "program": "The DFT code and BoltzTraP2 26.3.1", "known_error": "In our tests on 28 metals, its plasma frequencies missed the measured ones by 13% in the median and were mostly too high, most of all in the magnets Fe and FeSn, at 1.7 and 2.6 times the measured."}, "notes": ["BoltzTraP2 interpolated the bands from 3588 irreducible k-points. The sums over the Fermi surface are at 300 K, without spin–orbit coupling. The plasma frequency is Drude's, unscreened. All electrons are taken to have one mean free path λ, which isn't calculated. Correlations that make electrons heavier are left out."], "structure": {"cell": {"a": 7.689, "c": 19.034}, "sites": [["Sc", "6c", 0, 0, 0.2451], ["Sc", "18h", 0.1634, 0.8366, 0.5771], ["As", "9d", 0.5, 0, 0.5], ["P", "3b", 0, 0, 0.5], ["Se", "3a", 0, 0, 0], ["Se", "9e", 0.5, 0, 0]], "relaxed_in": "r²SCAN", "starting_structure": "a calculated one from the Alexandria database"}, "values": {"plasma_frequency_eV": 4.18, "rms_fermi_velocity_1e5_m_per_s": 5.66, "resistivity_times_mean_free_path_1e-16_ohm_m2": 16.7, "lowest_plasma_frequency_eV": 3.61, "highest_plasma_frequency_eV": 4.43, "resistivity_times_mean_free_path_along_best_axis_1e-16_ohm_m2": 14.9, "resistivity_times_mean_free_path_along_worst_axis_1e-16_ohm_m2": 21.7}, "ground_state": {"method": "r²SCAN", "program": "dft", "energy_above_hull_meV_per_atom": 9, "magnetic_order": "none"}, "notes_on_the_results": {"notes": ["The plasma frequency is 4.43 eV in the ab plane and 3.61 along c, with a root mean square of 4.18. On their own k-mesh, these sums have 0.42 states per eV and atom at the Fermi level.", "The resistivity times λ is 14.9 × 10⁻¹⁶ Ω m² in the ab plane and 21.7 along c, with a harmonic mean of 16.7."]}, "run_times": {"this_property": ["r²SCAN single point with band energies, 13 runs (16 atoms, 5×5×5 k-mesh): from 11 s (bands at 32 k-points) to 88 s (bands at 1,313 k-points) on 16 vCPUs (AMD EPYC), summing to 8.9 min.", "BoltzTraP2, band interpolation and Boltzmann transport, 5 runs (16 atoms, 6 bands): from 4 s (189 irreducible k-points) to 16 s (1,313 irreducible k-points) on 4 vCPUs (AMD EPYC), summing to 36 s.", "BoltzTraP2, band interpolation and Boltzmann transport (16 atoms, 6 bands, 3,588 irreducible k-points): 48 s on 32 vCPUs (Intel Xeon).", "Together these used 2.8 vCPU-hours."]}}